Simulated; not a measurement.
{"formula": "CdZnSi2As4", "space_group": "I-4", "property": "vacancy", "of": {"defect": "Si vacancy", "site": ["Si", "2d", 0, 0.5, 0.75], "ends_as": "another defect, in which one As atom has moved into the empty site", "charge": 0}, "method": {"name": "r²SCAN supercell, relaxed in a fixed cell", "program": "dft", "known_error": "In 25 pure metals the vacancy's energy was 0.3 eV from the measured one on average and up to 1.1 eV off, and five vacancies other than O's in compounds with a gap were 0.2 to 1.1 eV too low; no alloy or metallic compound was checked, and of magnetic compounds only two oxides, whose O vacancies were 0.3 and 0.9 eV too high."}, "notes": ["It is in a supercell of 64 atoms that repeats every 11.5 Å.", "In the compound the chemical potential of Si is at most its element's, and wherever it is lower, the vacancy costs less by as much.", "Only the neutral defect was calculated, though in a crystal with a gap a charged one may cost less.", "An element's sites are numbered in the order in which the structure lists them.", "The remaining notes are on the crystal's structure and ground state.", "The gap in r²SCAN is typically 20 to 30% too narrow, by our tests."], "caution": "Some of these results are doubtful; see the notes after them.", "structure": {"cell": {"a": 5.754, "c": 10.965}, "sites": [["Cd", "2a", 0, 0, 0], ["Zn", "2c", 0, 0.5, 0.25], ["Si", "2b", 0, 0, 0.5], ["Si", "2d", 0, 0.5, 0.75], ["As", "8g", 0.2232, 0.2391, 0.63]], "relaxed_in": "r²SCAN", "starting_structure": "a calculated one from the Open Quantum Materials Database"}, "values": {"formation_energy_with_its_atom_put_in_its_element_eV": 2.23, "element_as": "Si (space group Fd-3m)", "change_of_net_moment_muB": 0.0}, "ground_state": {"method": "r²SCAN", "program": "dft", "energy_above_hull_meV_per_atom": 12, "magnetic_order": "none"}, "notes_on_the_results": {"notes": ["Of the sites that DFT relaxed, the cheapest is Si2. With no atom moved, it would take 3.94 eV in a run without spin, and perhaps far less with spin.", "Relaxing moves the nearest atoms: 4 As by between 2.17 Å inwards and 0.11 Å outwards. One As atom has left its own site and ends in the empty one. The distances that shorten by 0.4 Å or more, to under 3.6 Å, are 2 As–As from 3.84 to 2.48 Å, 1 As–As from 3.95 to 2.47 Å, 1 Cd–Si from 4.07 to 2.76 Å and 1 Cd–Zn from 3.97 to 3.53 Å. One further Cd atom moves by 1.0 Å.", "The crystal's gap in r²SCAN is 1.30 eV, and the vacancy leaves no level deep in it, and no free electrons or holes.", "A learned potential (PET-OMat) gave DFT its first guesses, and found no other low minimum by pushing the atoms around this vacancy. Ten further starting structures for DFT had a new bond or two between the vacancy's anions, or one anion moved into the empty site. One of the second kind gave the lowest form. Also relaxed: Si1 from a starting structure with an anion in the empty site, at the same energy (its largest move is As's 2.19 Å and its shortest new contact is As–As at 2.43 Å); Si1 from its first guess, 0.55 eV higher (its largest move is As's 0.55 Å and its shortest new contact is As–As at 2.67 Å); Si2 from a starting structure with bonded anions, 1.36 eV higher (its largest move is As's 0.72 Å and its shortest new contact is As–As at 2.55 Å); Si2 from its first guess, 1.51 eV higher; Si2 from a starting structure with bonded anions, 1.59 eV higher."]}, "run_times": {"this_property": ["The learned potential PET-OMat, relaxations of a supercell with a vacancy (63 atoms, 2 defect positions): 43 s on 16 vCPUs (AMD EPYC).", "r²SCAN relaxation in a fixed cell, 16 runs (9 k-points): from 77 s (63 atoms, 6 steps) to 7.3 min (63 atoms, spin-polarised, 5 steps) on 16 vCPUs (Intel Xeon), summing to 56 min.", "r²SCAN single point, 32 runs (63 atoms): from 56 s (9 k-points) to 5.0 min (9 k-points, spin-polarised) on 16 vCPUs (Intel Xeon), summing to 80 min.", "r²SCAN single point, 2 runs (8 atoms): 13 s (72 k-points) and 18 s (128 k-points) on 4 vCPUs (Intel Xeon).", "Together these used 36 vCPU-hours.", "Its runs, timed or not, include those on the perfect crystal, but not any shared ones behind its element's energy."]}}